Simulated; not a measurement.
{"material": "amorphous Ge₄₀Zn₃₇B₂₃ oxide", "family": "silicate glasses and oxynitrides", "design": {"base": "B", "second": "Ge", "second_percent": 40, "third": "Zn", "third_percent": 37, "fourth": null, "fourth_percent": 0, "nitrogen": 0}, "nominal_atomic_percent": {"B": 9.15, "Ge": 15.9, "O": 60.24, "Zn": 14.71}, "method": "One cell of this glass, which learned potentials quenched from the melt and DFT then relaxed. One cell's values scatter about the glass's. Springs kept the hot anions from pairing. So fast a quench leaves more disorder than a real glass has, and the composition may really crystallise or unmix. VASP then calculated the cells in r²SCAN+rVV10 at one k-point, without spin. A cell counts as relaxed if no force is over 0.15 eV/Å. A learned potential proposes how the ions follow a strain or a field, and directions in which it slides are pinned. That can leave one cell's modulus a fifth too high. The moduli are Voigt's averages, an upper bound. Neighbours are counted within 1.32 times the cation's usual distance to its three nearest anions, and their means are over the cations. The mean bond length averages each kind of bond's median. The formation energy is from the elements' crystals and molecules, whose runs had their own cutoff and k-meshes, with no correction. The electrons' responses are plain r²SCAN's. The spectrum is of independent electrons on a finer mesh, with the empty bands raised by HSE06's shift. Tauc's line is fitted where α is 30,000 to 200,000 per cm, and no gap is given where it ends well below the cells' lowest transitions. The index is at 633 nm, from ε∞ in a finite field, with that spectrum's dispersion.", "check_against_measurements": {"summary": "Against measurements on dense films and bulk glasses of oxides and oxynitrides, this method's mean error, and its root-mean-square error in a change, were: density 1% low and 5% (45 cases); Young's modulus 18% low and 21% (29 cases); index 1% high and 3% (34 cases); dielectric constant κ 3% low and 37% (76 cases); Tauc gap 13% low and 23% (31 cases, and 1 with no value). Over amorphous materials of all sorts, they were 1% high and 2% for 50 bond lengths, and 1% high and 13% for 53 coordination numbers. No formation energy or thermal conductivity was compared.", "properties": {"density": {"bar": "met", "least_change_taken_as_resolved": "12%"}, "Young's modulus": {"bar": "missed, with an error in a change of 21% (23% among films), against a bar of 11% and 64% for predicting no change", "least_change_taken_as_resolved": "26%"}, "refractive index": {"bar": "missed, with an error in a change of 4.1% among films, against a bar of 3.5% and 19% for predicting no change", "least_change_taken_as_resolved": "7%"}, "dielectric constant κ": {"bar": "missed, with an error in a change of 37% (45% among films), against a bar of 15% and 90% for predicting no change", "least_change_taken_as_resolved": "57%"}, "Tauc gap": {"bar": "missed, with an error in a change of 23%, against a bar of 9% and 39% for predicting no change", "least_change_taken_as_resolved": "26%"}, "mean bond length": {"bar": "missed, with an error in a change of 2.7% among films, against a bar of 2% and 22% for predicting no change", "least_change_taken_as_resolved": "4%"}, "mean coordination number": {"bar": "missed, with an error in a change of 13% (15% among films), against a bar of 10% and 69% for predicting no change", "least_change_taken_as_resolved": "17%"}}}, "atoms_in_the_cell": {"B": 8, "Ge": 16, "O": 58, "Zn": 14}, "density_g_per_cm3": 4.359, "youngs_modulus_gpa": 84.142, "mean_coordination": 4.184, "mean_bond_length_angstrom": 1.804, "formation_energy_ev_per_atom": -1.846, "static_dielectric_constant": 8.343, "refractive_index": 1.773, "bulk_modulus_gpa": 58.594, "shear_modulus_gpa": 33.372, "electronic_dielectric_constant": 3.071, "hse06_gap_between_levels_at_gamma_ev": 4.055, "failures": [], "structure_from_the_learned_potential": {"cubic_cell_side_angstrom": 10.572, "positions_angstrom": {"B": [[7.154, 4.994, 6.394], [9.612, 5.347, 6.856], [4.891, 4.143, 7.424], [1.496, 7.195, 0.068], [3.388, 9.496, 8.27], [0.952, 6.966, 6.435], [9.422, 2.137, 0.463], [9.632, 6.473, 2.794]], "Ge": [[3.056, 8.482, 5.649], [2.664, 2.387, 8.348], [4.681, 4.951, 2.113], [1.354, 5.245, 1.949], [5.054, 5.986, 5.141], [6.539, 9.619, 1.983], [9.059, 4.857, 0.65], [8.101, 2.569, 2.645], [6.841, 6.915, 0.201], [6.818, 0.455, 4.396], [2.058, 0.194, 3.577], [2.091, 3.118, 3.976], [9.709, 8.731, 10.068], [5.86, 0.157, 9.424], [0.967, 0.164, 7.943], [8.674, 10.355, 7.283]], "O": [[2.028, 9.472, 8.558], [6.67, 2.087, 3.529], [4.124, 7.402, 4.785], [3.109, 10.004, 4.768], [0.373, 4.913, 0.442], [2.473, 6.461, 10.048], [0.009, 1.547, 0.786], [8.264, 4.201, 2.143], [5.796, 7.397, 9.373], [2.538, 1.023, 7.159], [7.731, 5.454, 10.224], [8.487, 8.536, 6.968], [10.211, 6.472, 6.256], [6.356, 3.99, 6.889], [9.475, 1.955, 3.496], [8.134, 8.044, 9.881], [6.998, 10.062, 8.249], [4.888, 3.302, 1.506], [2.003, 3.966, 8.187], [5.49, 5.178, 3.668], [5.314, 5.893, 0.789], [4.262, 5.114, 6.447], [6.033, 1.85, 9.127], [7.891, 10.202, 2.96], [2.867, 0.756, 2.149], [8.268, 1.654, 1.101], [3.872, 8.822, 7.161], [8.581, 1.595, 7.509], [10.488, 10.479, 6.539], [0.515, 9.971, 3.442], [0.815, 1.722, 8.743], [1.358, 7.962, 5.556], [8.493, 4.831, 6.244], [3.046, 5.491, 2.46], [1.775, 6.484, 7.347], [8.245, 0.007, 5.41], [9.324, 7.562, 3.572], [9.87, 10.007, 8.832], [6.046, 10.528, 0.579], [5.836, 0.924, 5.821], [4.232, 2.85, 7.3], [9.085, 6.462, 1.548], [6.62, 7.925, 1.675], [4.876, 4.585, 8.763], [4.252, 10.068, 9.144], [1.433, 7.241, 1.441], [1.492, 4.338, 4.976], [10.052, 4.768, 7.976], [3.763, 2.588, 4.191], [3.21, 2.198, 10.01], [9.933, 9.351, 1.066], [1.592, 3.413, 2.289], [1.377, 1.563, 4.5], [0.116, 5.66, 3.148], [0.442, 7.565, 9.805], [9.229, 3.243, 10.231], [6.626, 6.212, 5.954], [5.466, 10.317, 3.28]], "Zn": [[0.277, 8.369, 2.453], [4.667, 1.697, 2.653], [1.885, 1.969, 0.822], [7.05, 8.06, 8.134], [9.009, 7.922, 5.321], [9.67, 0.328, 2.177], [9.791, 2.851, 8.367], [4.993, 3.165, 10.116], [1.055, 5.433, 9.009], [3.989, 1.47, 5.82], [6.687, 2.024, 7.25], [10.059, 0.914, 4.949], [4.287, 6.209, 9.582], [2.355, 4.781, 6.523]]}}, "structure_relaxed_by_dft": {"cubic_cell_side_angstrom": 10.561, "positions_angstrom": {"B": [[7.161, 4.977, 6.368], [9.611, 5.33, 6.817], [4.901, 4.134, 7.408], [1.491, 7.185, 0.074], [3.392, 9.495, 8.274], [0.951, 6.962, 6.404], [9.408, 2.126, 0.46], [9.592, 6.451, 2.785]], "Ge": [[3.063, 8.485, 5.654], [2.672, 2.383, 8.355], [4.695, 4.94, 2.112], [1.351, 5.246, 1.947], [5.066, 5.99, 5.135], [6.519, 9.598, 1.983], [9.039, 4.851, 0.626], [8.078, 2.572, 2.646], [6.832, 6.908, 0.179], [6.803, 0.439, 4.4], [2.042, 0.207, 3.595], [2.085, 3.131, 3.978], [9.693, 8.724, 10.071], [5.862, 0.166, 9.421], [0.97, 0.155, 7.948], [8.672, 10.338, 7.282]], "O": [[2.029, 9.446, 8.561], [6.658, 2.081, 3.547], [4.144, 7.417, 4.78], [3.111, 10.016, 4.782], [0.369, 4.898, 0.431], [2.474, 6.456, 10.046], [0.008, 1.544, 0.796], [8.23, 4.202, 2.122], [5.778, 7.39, 9.341], [2.546, 1.001, 7.171], [7.732, 5.455, 10.163], [8.495, 8.513, 6.975], [10.204, 6.46, 6.219], [6.357, 3.975, 6.861], [9.462, 1.972, 3.503], [8.104, 8.067, 9.884], [6.995, 10.059, 8.235], [4.901, 3.285, 1.517], [2.008, 3.968, 8.191], [5.52, 5.186, 3.66], [5.323, 5.854, 0.763], [4.266, 5.113, 6.432], [6.049, 1.861, 9.127], [7.874, 10.177, 2.967], [2.85, 0.761, 2.158], [8.255, 1.642, 1.11], [3.888, 8.822, 7.164], [8.588, 1.602, 7.477], [10.485, 10.468, 6.535], [0.504, 9.966, 3.456], [0.825, 1.725, 8.746], [1.366, 7.956, 5.52], [8.498, 4.798, 6.201], [3.055, 5.477, 2.459], [1.775, 6.496, 7.33], [8.236, 10.55, 5.411], [9.303, 7.552, 3.562], [9.863, 10.007, 8.833], [6.034, 10.531, 0.591], [5.818, 0.9, 5.824], [4.228, 2.844, 7.289], [9.054, 6.454, 1.53], [6.573, 7.902, 1.669], [4.89, 4.584, 8.744], [4.247, 10.074, 9.155], [1.423, 7.218, 1.455], [1.477, 4.35, 4.984], [10.041, 4.769, 7.952], [3.759, 2.594, 4.189], [3.223, 2.208, 10.021], [9.941, 9.347, 1.078], [1.583, 3.414, 2.286], [1.366, 1.58, 4.519], [0.091, 5.638, 3.136], [0.432, 7.551, 9.802], [9.21, 3.229, 10.21], [6.64, 6.214, 5.958], [5.445, 10.298, 3.28]], "Zn": [[0.282, 8.357, 2.48], [4.655, 1.675, 2.649], [1.881, 1.973, 0.818], [7.031, 8.051, 8.105], [8.994, 7.931, 5.309], [9.655, 0.323, 2.199], [9.793, 2.852, 8.345], [5.012, 3.181, 10.116], [1.048, 5.434, 9.001], [3.975, 1.459, 5.814], [6.683, 2.013, 7.238], [10.025, 0.965, 4.989], [4.271, 6.204, 9.549], [2.364, 4.783, 6.528]]}}, "run_times": ["melt and quench on the learned potential PET-MAD-S 1.6 (with VASP's single points, to correct its pressure), 5 runs (96 to 103 atoms): 4,909 to 8,941 s each on 4 vCPUs (AMD EPYC, Intel Xeon).", "r²SCAN+rVV10 relaxation in VASP, 6 runs (96 to 103 atoms): 582 to 2,426 s each on 16 vCPUs (AMD EPYC, Intel Xeon).", "r²SCAN response to a field in VASP, 4 runs (96 to 103 atoms): 2,448 to 2,994 s each on 16 vCPUs (AMD EPYC).", "r²SCAN+rVV10 force constants in VASP, 4 runs (96 to 103 atoms): 1,263 to 1,841 s each on 16 vCPUs (AMD EPYC).", "r²SCAN+rVV10 elastic constants in VASP, with no result: 3,491 s on 16 vCPUs (AMD EPYC).", "HSE06 levels in VASP, 4 runs (96 to 103 atoms): 240 to 437 s each on 16 vCPUs (AMD EPYC, Intel Xeon).", "r²SCAN optical spectrum in VASP, 4 runs (96 to 103 atoms): 709 to 1,954 s each on 16 vCPUs (AMD EPYC, Intel Xeon).", "melt and quench on the learned potential PET-MAD-S 1.6 (with VASP's single points, to correct its pressure) (98 atoms): 2,806 s on 16 vCPUs (AMD EPYC).", "r²SCAN+rVV10 elastic constants in VASP, 5 runs (96 to 103 atoms): 1,780 to 2,865 s each on 16 vCPUs (AMD EPYC, Intel Xeon)."]}